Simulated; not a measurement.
{"formula": "MgHfWO6", "space_group": "P4_2nm", "property": "spin–orbit splittings at the band edges", "method": {"name": "r²SCAN with spin–orbit coupling", "program": "dft", "known_error": "In our tests on 11 semiconductors with no atom heavier than tellurium, r²SCAN's split-off energies were typically 5% under the measured ones (in Carrier and Wei, arXiv:cond-mat/0403409), while its gaps are usually too narrow, and its spin splittings have had only one test against measurement (Sakano et al., arXiv:1205.3005)."}, "notes": ["The bands, and so the gap, were made self-consistent with spin–orbit coupling, with no atom moved.", "Coordinates of k are in the reciprocal axes of the conventional cell.", "The remaining notes are on the crystal's structure and ground state.", "The gap in r²SCAN is typically 20 to 30% too narrow, by our tests."], "structure": {"cell": {"a": 4.739, "c": 9.233}, "sites": [["Mg", "2a", 0, 0, 0], ["Hf", "2a", 0, 0, 0.3316], ["W", "2a", 0, 0, 0.6671], ["O", "4c", 0.1904, 0.1904, 0.5132], ["O", "4c", 0.1922, 0.1922, 0.8213], ["O", "4c", 0.2121, 0.2121, 0.17]], "relaxed_in": "r²SCAN", "starting_structure": "a calculated one from the Alexandria database"}, "values": {"r²SCAN_gap_without_the_coupling_eV": 2.95, "r²SCAN_gap_with_the_coupling_eV": 2.9, "valence_top_at": "Γ", "conduction_bottom_at": "near k = (0.17, 0, 0)", "valence_spin_splitting_meV": 0, "valence_spin_splitting_coefficient_α_eV_Å": "under 0.05", "conduction_spin_splitting_meV": 21}, "ground_state": {"method": "r²SCAN", "program": "dft", "energy_above_hull_meV_per_atom": 66, "magnetic_order": "none"}, "notes_on_the_results": {"notes": ["Without the coupling, neither edge is a threefold level that lies clear of the other bands, so no split-off energy is given.", "Spins at the valence edge: the band's two branches lie within 1 meV of each other. Near Γ they have no splitting that is linear in k, or one with a coefficient under 0.05 eV Å.", "Spins at the conduction edge: the band's two branches lie 21 meV apart. The edge is a valley away from the k-points at which time reversal makes them meet, so it has no linear coefficient. Of such points the band comes nearest to the edge at Γ, 11 meV higher, near which its branches part by 2αk, with α of 0.11 eV Å across [0 0 1] and next to nothing along it."]}, "run_times": {"this_property": ["r²SCAN+SOC single point with band energies (18 atoms, 75 k-points, with a search for the band edges over many further k-points): 41 s on 16 vCPUs (AMD EPYC)."]}}